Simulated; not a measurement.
{"formula": "Sr5Pt2Au", "space_group": "I4/mcm", "property": "relaxed structure and formation energy", "method": {"name": "r²SCAN", "program": "our DFT code", "known_error": "On alloys and other crystals with few anions or none in our tests, it missed measured formation enthalpies by 0.05 eV per atom and volumes by 1.5% on average. Its competing phases and elements may have used any of our builds. Put on one zero, their energies agreed within 0.13 meV per atom in nine of ten, but about one magnetic run in fifty ended in another state."}, "notes": ["A learned potential took the relaxation's first steps, and DFT finished it. No distortion of lower symmetry was looked for, except any that an order of spins or orbitals brings, so the crystal may be unstable against one.", "The values with spin–orbit coupling rest on a further run, with no atom moved. All the others leave it out. In our tests on six compounds, our DFT code and VASP differed by 0.01 eV per atom on average in the coupling's effect on the formation energy.", "The hull is built from a list of measured and predicted phases of these elements, in the same method. Most of those were relaxed by a learned potential and then loosely by DFT, which in a few left the potential's cell as it was.", "In our tests the cohesive energies of 22 transition metals missed by 0.4 eV per atom on average, and a compound carries its elements' errors in proportion.", "The states at the Fermi level are averaged over about 0.1 eV.", "A label such as Sr1 counts that element's sites, in the structure's order.", "The formation energy is relative to fcc Sr (ferromagnetic in r²SCAN, unlike the real metal; the moments lower that metal by about 8 meV per Sr atom), fcc Pt and fcc Au.", "Our list of phases has no other structure of this formula, so none was compared."], "values": {"formation_energy_eV_per_atom": -0.741, "energy_above_hull_meV_per_atom": 0, "cohesive_energy_eV_per_atom": 3.71, "band_gap_eV": 0.0, "states_at_fermi_level_per_eV_per_atom": 0.58, "unenhanced_sommerfeld_coefficient_mJ_per_K2_per_mol_of_atoms": 1.37, "density_g_per_cm3": 6.8, "volume_Å3_per_atom": 31.31, "magnetic_order": "none", "formation_energy_with_spin_orbit_eV_per_atom": -0.714, "band_gap_with_spin_orbit_eV": 0.0, "states_at_fermi_level_with_spin_orbit_per_eV_per_atom": 0.56, "dimensions_of_bonding": 3, "is_polar": false, "nearest_neighbours_Å": {"Pt–Pt": 2.81, "Sr–Pt": 3.14, "Sr–Au": 3.47}, "neighbours": {"Sr1": "4 Pt at 3.22 Å, 8 Sr at 3.65 Å and 2 Au at 3.81 Å", "Sr2": "3 Pt (1 at 3.14 and 2 at 3.19 Å), 2 Au at 3.47 Å and 4 Sr (2 at 3.65, 1 at 3.90 and 1 at 3.95 Å)", "Pt": "1 Pt at 2.81 Å and 8 Sr (2 at 3.14, 4 at 3.19 and 2 at 3.22 Å)", "Au": "10 Sr (8 at 3.47 and 2 at 3.81 Å)"}, "lowest_mixture_of_other_formulas": [{"formula": "Sr2Pt", "space_group": "Fm-3m", "share_of_atoms": 0.75, "formation_energy_eV_per_atom": -0.714, "structure_is_from": "Alexandria"}, {"formula": "SrAu", "space_group": "P2_1/m", "share_of_atoms": 0.25, "formation_energy_eV_per_atom": -0.822, "structure_is_from": "the Materials Project"}], "energy_above_that_mixture_meV_per_atom": -1}, "structure": {"cell": {"a": 8.112, "c": 15.229}, "sites": [["Sr", "4c", 0, 0, 0], ["Sr", "16l", 0.1721, 0.6721, 0.1362], ["Pt", "8h", 0.3776, 0.8776, 0], ["Au", "4a", 0, 0, 0.25]], "relaxed_in": "r²SCAN", "before_relaxation": {"source": "a calculated one from the Alexandria database", "space_group": "I4/mcm", "cell": {"a": 8.182, "c": 15.201}, "sites": [["Sr", "4c", 0, 0, 0], ["Sr", "16l", 0.1703, 0.6703, 0.1361], ["Pt", "8h", 0.3755, 0.8755, 0], ["Au", "4a", 0, 0, 0.25]]}}, "notes_on_the_results": {"notes": ["The relaxed crystal is itself among the listed phases, one from Alexandria.", "No lower state came from starting with parallel spins. The first, coarse run had moments, which died in the relaxation."]}, "run_times": {"relaxation_and_ground_state": ["The learned potential PET-MAD, first guess at the structure, which DFT may not use (16 atoms): 11 s on 4 vCPUs (AMD EPYC).", "Our DFT code, r²SCAN single point, 4 runs (16 atoms): from 14 s (75 k-points, light settings) to 41 s (75 k-points, spin-polarised, light settings) on 4 vCPUs (AMD EPYC), summing to 1.8 min.", "Our DFT code, r²SCAN single point (16 atoms, 200 k-points): 11 s on 16 vCPUs (AMD EPYC).", "Our DFT code, r²SCAN relaxation, 2 runs (16 atoms, 75 k-points, spin-polarised, 5 steps): 24 to 32 s each on 16 vCPUs (AMD EPYC).", "Our DFT code, r²SCAN single point with band energies (16 atoms, 5×5×5 k-mesh, bands at 61 k-points): 20 s on 16 vCPUs (AMD EPYC).", "Our DFT code, r²SCAN single point with density of states (16 atoms, 75 k-points, 600-point k-mesh for the density of states): 20 s on 16 vCPUs (AMD EPYC).", "Our DFT code, r²SCAN+SOC single point with density of states (16 atoms, 75 k-points, 600-point k-mesh for the density of states): 65 s on 16 vCPUs (AMD EPYC).", "Together these used 54 vCPU-minutes."]}}